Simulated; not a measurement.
{"formula": "Pt5PbSi", "space_group": "P4/mmm", "property": "Bader charges", "method": {"name": "r²SCAN, with Bader's analysis of the density", "program": "our DFT code", "known_error": "In our tests on over 100 crystals, our DFT code's and VASP's mean charges of an element differed by 0.01 e in the median, and by about 0.3 e at most, in perchlorates, where our DFT code's match a calculation with all the electrons."}, "notes": ["Sites are numbered by element in the order of the structure's list, and are given only where an element's atoms differ by 0.05 e or more.", "A Bader charge is not an oxidation state: in a salt it's usually smaller, and in an alloy it also counts how the atoms share the space.", "Our own script averages the atoms' charges, and gives any maximum of the density on a bond between two like atoms of a non-metal or metalloid to those atoms.", "Electrons between the atoms, as in an electride, count as an atom's unless the density has a maximum there.", "The values leave out spin–orbit coupling."], "structure": {"cell": {"a": 3.994, "c": 7.219}, "sites": [["Pt", "1a", 0, 0, 0], ["Pt", "4i", 0, 0.5, 0.3033], ["Pb", "1c", 0.5, 0.5, 0], ["Si", "1b", 0, 0, 0.5]], "relaxed_in": "r²SCAN", "starting_structure": "a calculated one from the Materials Project"}, "values": {"mean_charges_e": {"Pt": -0.52, "Pb": 0.92, "Si": 1.69}, "charges_of_unlike_sites_e": {"Pt1": -0.43, "Pt2": -0.55}, "mean_basin_volumes_Å3": {"Pt": 18.4, "Pb": 16.1, "Si": 7.2}}, "ground_state": {"method": "r²SCAN", "program": "our DFT code", "energy_above_hull_meV_per_atom": 16, "magnetic_order": "none"}, "run_times": {"this_property": ["Our DFT code, r²SCAN single point with Bader charges (7 atoms, 810 k-points): 27 s on 4 vCPUs (AMD EPYC)."]}}